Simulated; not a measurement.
{"formula": "LaTaO4", "space_group": "Cmc2_1", "property": "surface energy and band edges", "of": {"face": "(0 2 1)", "terminations": ["half a plane of LaO, with O at 0.91 Å beneath it as cut", "half a plane of LaO, with LaO at 0.81 Å and O at 1.34 Å beneath it as cut"]}, "method": {"name": "r²SCAN on a slab", "program": "dft"}, "notes": ["The cut leaves half of one plane on each side, and a face that ends in a whole plane can have very different values.", "The cut breaks 21.8 La–O (2.45 to 2.93 Å) and 4.1 Ta–O (2.04 to 2.10 Å) bonds per nm², for the two new faces together.", "The slab's two sides differ, so its energy and stress are their means, and any pair of numbers is in the order of the terminations.", "The slab is bare and stoichiometric. A learned potential (PET-OMat) chose its cut.", "The values leave out spin–orbit coupling.", "The remaining notes are on the crystal's structure and ground state.", "In a wide-gap oxide of Ti, V, Nb, Ta, Mo or W, the gap in r²SCAN is typically 0 to 15% below the measured edge of absorption, by our tests."], "caution": "Some of these results are doubtful; see the notes after them.", "values": {"mean_surface_energy_J_per_m2": null, "ionisation_energy_eV": null, "electron_affinity_eV": null}, "structure": {"cell": {"a": 3.952, "b": 14.714, "c": 5.648}, "sites": [["La", "4a", 0, 0.1712, 0], ["Ta", "4a", 0, 0.4149, 0.047], ["O", "4a", 0, 0.0865, 0.5798], ["O", "4a", 0, 0.301, 0.2534], ["O", "4a", 0, 0.3368, 0.78], ["O", "4a", 0, 0.4693, 0.3898]], "relaxed_in": "r²SCAN", "starting_structure": "a measured one from the Crystallography Open Database", "slab": {"atoms": 120, "thickness_A": 22.4, "surface_cell": {"a": 7.9, "b": 9.48, "gamma": 102.0}}}, "ground_state": {"method": "r²SCAN", "program": "dft", "energy_above_hull_meV_per_atom": 0, "magnetic_order": "none"}, "notes_on_the_results": {"notes": ["As cut, the slab has an electric field inside, from a polar cut or from charge that passes between its sides, and it wasn't relaxed. Another termination of this face needn't have one. Such a field tilts a slab's levels, and makes its energy depend on its thickness. So its figures are unreliable, and none is given as a value."], "on_the_method": {"known_error": "None applies, since it gives no value."}}, "run_times": {"this_property": ["The learned potential PET-OMat, first guess at the structure, which DFT may not use (12 atoms): 12 s on 4 vCPUs (Intel Xeon).", "The learned potential PET-OMat, screening and relaxations of candidate slabs, 4 runs (at most 128 atoms): from 61 s (1 face) to 10 min (14 faces) on 16 vCPUs, summing to 15 min.", "r²SCAN relaxation in a fixed cell, 6 runs (cell with vacuum): from 73 s (24 atoms, 15 k-points, 6 steps) to 29 min (108 atoms, 6 k-points, 9 steps) on 16 vCPUs (AMD EPYC), summing to 58 min.", "r²SCAN single point, 10 runs: from 8 s (12 atoms, 84 k-points) to 1.7 min (72 atoms, 3 k-points, cell with vacuum) on 4 vCPUs, summing to 6.4 min.", "r²SCAN single point, 9 runs: from 32 s (12 atoms, 1,260 k-points) to 18 min (60 atoms, 84 k-points, cell with vacuum) on 16 vCPUs (AMD EPYC), summing to 41 min.", "r²SCAN single point (120 atoms, 42 k-points, cell with vacuum): 27 min on 32 vCPUs (AMD EPYC).", "r²SCAN single point with band energies, 3 runs (cell with vacuum): from 2.0 min (36 atoms, 24 k-points, bands at 33 k-points) to 22 min (108 atoms, 8 k-points, bands at 18 k-points) on 16 vCPUs (AMD EPYC), summing to 27 min.", "r²SCAN single point with band energies, 2 runs (12 atoms, bands at 1 k-point): 6 s (36 k-points) and 7 s (48 k-points) on 4 vCPUs (AMD EPYC).", "HSE06 single point with band energies (12 atoms, 36 k-points, bands at 4 k-points): 56 s on 16 vCPUs (Intel Xeon).", "HSE06 single point, 3 runs (cell with vacuum): from 3.9 min (24 atoms, 12 k-points) to 16 min (72 atoms, 3 k-points) on 16 vCPUs (AMD EPYC), summing to 31 min.", "Together these used 61 vCPU-hours.", "These runs were for 5 cuts of its faces together."]}}